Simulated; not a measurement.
{"formula": "ErRe2", "space_group": "P6_3/mmc", "property": "optical response and colour of a metal", "method": {"name": "r²SCAN", "program": "our DFT code", "known_error": "In our tests on 21 metals, its reflectance near 633 nm missed the measured one by 4 percentage points in the median, but by 19 to 28 in copper, TiN and AuAl₂, and in an earlier test by 38 in VN."}, "notes": ["The spectrum is that of independent particles, without local fields or spin–orbit coupling. The free electrons' damping isn't calculated, but taken as 0.1 eV. The transitions between bands are smeared by 0.1 eV, and their lifetimes, which would smooth peaks and dips, are left out.", "A reflectance is a flat surface's at normal incidence, and the colour is that of its mirror reflection in daylight. They and ε are means over polarisations. The film is free-standing and has that mean ε, and the sunlight is AM1.5G. The sphere is far smaller than the wavelength, and a value for a range is a mean over photon energy.", "The lowest plasmon is taken as the first energy at which ε₁ rises through zero with an ε₂ under 2, or under 5 if that zero is sharp. The strongest peak of energy loss can lie far higher. Over 8 eV ε₁ often grazes zero, so the plasmon can be many eV wide, and another zero could have counted. Its energy hasn't been tested against measurement.", "The remaining notes are on the crystal's structure and ground state.", "The ground state's values with spin–orbit coupling are our DFT code's without it, plus the changes that VASP finds in r²SCAN, since our DFT code can't add it with our PAW files that hold 4f electrons in the core."], "structure": {"cell": {"a": 5.371, "c": 8.753}, "sites": [["Er", "4f", "1/3", "2/3", 0.0617], ["Re", "2a", 0, 0, 0], ["Re", "6h", 0.829, 0.658, 0.25]], "relaxed_in": "r²SCAN", "starting_structure": "a calculated one from the Materials Project"}, "values": {"unscreened_plasma_energy_of_free_electrons_eV": 4.13, "least_unscreened_plasma_energy_over_polarisations_eV": 3.91, "polarisation_of_plasmon_and_onset": "along c", "lowest_plasmon_eV": 17.22, "interband_onset_eV": null, "reflectance_percent": {"450 nm": 55, "550 nm": 60, "633 nm": 66, "650 nm": 66}, "permittivity_at_633_nm": {"ε1": -7.6, "ε2": 31}, "interband_ε2": {"0.5 eV": 68, "0.75 eV": 66, "1 eV": 49, "1.25 eV": 46, "1.5 eV": 42, "2 eV": 29, "3 eV": 17, "5 eV": 11}, "plasmonic_quality_−ε1/ε2_at_633_nm": 0.25, "colour_CIELAB": {"L*": 83, "a*": 2, "b*": 5, "C*": 5}, "sunlight_absorbed_by_an_opaque_piece_percent": 36, "daylight_through_a_10_nm_film_percent": 18, "width_of_hyperbolic_range_eV": 0.0, "absorption_of_a_small_sphere_in_water_um2_per_um3": {"400 to 700 nm": 13, "700 to 1350 nm": 3.3}, "mean_interband_ε2_from_800_to_2500_nm": 54}, "ground_state": {"method": "r²SCAN", "program": "our DFT code", "energy_above_hull_meV_per_atom": 0, "magnetic_order_without_4f_moments": "none"}, "notes_on_the_results": {"notes": ["Our DFT code found the electrons' ground state again for the spectrum, with its own PAW datasets, at the structure that an earlier build had relaxed. The spectrum's ε₁ includes, at each photon energy, the part from the empty bands above those that are summed, and from the atoms' cores where their datasets allow that.", "The free electrons' plasma energy is 4.13 eV (3.9 across c and 4.5 along c). The plasmon is given for light polarised along c, where the crystal conducts best. That polarisation's ε₁ first rises through zero at 0.95 eV, but with an ε₂ of 52 that is too damped to count as a plasmon. The lowest zero that is sharp, or has little loss, is the plasmon at 17.22 eV.", "For light polarised along c, the ε₂ of the transitions between bands is already over 1 at 0.3 eV, the lowest energy that is looked at, so no onset is given. A clear window, in which it stays under 1 just above the plasmon, is looked for only where the plasmon lies under 5 eV.", "At 633 nm, depending on the polarisation, it reflects 64% across c and 70% along c, a contrast of 6 points.", "The absorption of a small sphere of it in water has no strong, clear peak between 0.5 and 5 eV, but rises to 49 μm² per μm³ by 5 eV. The sphere's plasmon needs ε₁ near −3.5 and a small ε₂.", "From 4.02 eV to 4.58 eV, ε₁ is negative for one polarisation and positive for another, and that is the widest of several such stretches. But to count as hyperbolic it has to be larger in size than ε₂ in both, and no such range is 0.05 eV wide. Within that stretch it comes nearest at 4.24 eV, where ε is −2.5 + 12i across c and 1.5 + 11i along c.", "The 4f electrons of Er are held in the core, so their absorption is missing.", "ε₁ only grazes zero at the plasmon of 17.22 eV, so a small change in ε₁ would remove that crossing. At energies just above the plasmon it stays under 0.05, and it turns negative again at 17.63 eV. Its widest positive stretch after that is from 20.69 eV to the spectrum's end, at 24.00 eV.", "The remaining notes are on the crystal's structure and ground state.", "Er is calculated as trivalent, with its 4f electrons held in the core, so their moment and levels are left out. For the structure and ground state, its PAW file is pslibrary's, regenerated with an added f projector that was set by agreement with VASP."]}, "run_times": {"this_property": ["Our DFT code, r²SCAN single point with independent-particle optics (12 atoms, 320 k-points, 127 empty bands, k·p interpolation between the k-points): 84 s on 16 vCPUs (Intel Xeon)."]}}